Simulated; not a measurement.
{"formula": "TiCrGe", "space_group": "Pnma", "property": "electric field gradients and quadrupole couplings", "method": {"name": "r²SCAN", "program": "dft", "known_error": "In our tests on 74 crystals, none a known magnet or with a U, 83 quadrupole couplings lay typically 10% from the measured ones, but small ones can be far off, and in four salts with nearly degenerate d orbitals Fe's Mössbauer splittings were mostly 1.6 to 3 times too large."}, "notes": ["The gradients are for atoms at rest. Vzz is the tensor's principal value of largest size. A coupling is the size of eQVzz/h, for the isotope's tabulated quadrupole moment Q (Stone, IAEA, INDC(NDS)-0833, 2021).", "The gradients are those of the magnetic state, whose order, uneven filling of the orbitals or slight distortion can give a site a gradient or an asymmetry that the structure's symmetry forbids. Where it makes a site's atoms differ, the largest is given. An NQR line leaves out the hyperfine field of that order, which would split it.", "The remaining notes are on the crystal's structure and ground state.", "r²SCAN puts the magnetic metals Cr, Fe and Co too low in energy beside many of their compounds, so one that has been made can seem unstable, most of all where that element is among its competing phases.", "r²SCAN can give a metal moments that are too large, or that the real one lacks, and can choose the wrong order.", "r²SCAN's large moments on Cr made several metals' volumes over 5% too large in our tests."], "caution": "Some of these results are doubtful; see the notes after them.", "values": {"sites": {"Ti": {"Vzz_1e21_V_per_m2": 0.8, "asymmetry": 0.89, "Vzz_axis": "at 55° to its shortest bond (to Ge)", "isotope": "49Ti", "quadrupole_coupling_size_MHz": 4.78, "highest_NQR_line_MHz": 0.937}, "Cr": {"Vzz_1e21_V_per_m2": -1.23, "asymmetry": 0.02, "isotope": "53Cr", "quadrupole_coupling_size_MHz": 4.47, "highest_NQR_line_MHz": 2.23}, "Ge": {"Vzz_1e21_V_per_m2": 1.29, "asymmetry": 0.79, "isotope": "73Ge", "quadrupole_coupling_size_MHz": 6.13, "highest_NQR_line_MHz": 0.968}}}, "structure": {"cell": {"a": 6.527, "b": 3.566, "c": 7.83}, "sites": [["Ti", "4c", 0.0415, 0.25, 0.1697], ["Cr", "4c", 0.1288, 0.25, 0.5589], ["Ge", "4c", 0.2494, 0.25, 0.8611]], "relaxed_in": "r²SCAN", "starting_structure": "a calculated one from the Open Quantum Materials Database"}, "ground_state": {"method": "r²SCAN", "program": "dft", "energy_above_hull_meV_per_atom": 5, "magnetic_order": "antiferromagnetic"}, "notes_on_the_results": {"notes": ["At Cr and Ge, a coarser mesh of k-points may change the gradient by up to a quarter, or by 0.04 × 10²¹ V/m² where it is small.", "Where the asymmetry is near 1, Vzz's sign and axis say little."]}, "run_times": {"this_property": ["r²SCAN single point with electric field gradients, 2 runs (12 atoms, spin-polarised): 53 s (480 k-points) and 83 s (1,008 k-points) on 16 vCPUs (AMD EPYC)."]}}